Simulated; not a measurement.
{"material": "amorphous Si₃₄Nb₃₃Ta₂₈Pb₅ oxide", "nominal_atomic_percent": {"Nb": 10.14, "O": 69.28, "Pb": 1.54, "Si": 10.45, "Ta": 8.6}, "how_its_cells_were_made": "The learned potential PET-MAD-S 1.6 cooled 6 melts of about 98 atoms (starting temperature 3900 to 4500 K) at 87 to 98 K/ps, with its pressure corrected to DFT's, to 45% of their starting temperature, and then to 300 K in a few ps. VASP, in r²SCAN+rVV10 without spin, then relaxed each glass's atoms and volume at 0 K. Springs kept the hot anions from pairing. So fast a quench leaves more disorder than a real glass has, and the composition may really crystallise or unmix.", "cell": "Number 4 of 6. One cell's values scatter about the glass's.", "atoms_in_the_cell": {"Nb": 10, "O": 67, "Pb": 2, "Si": 10, "Ta": 8}, "structure": {"method": "A learned potential's quench, last relaxed in r²SCAN+rVV10 by our DFT code.", "cubic_cell_side_angstrom": 11.585, "positions_angstrom": {"Nb": [[0.95, 6.39, 1.18], [3.97, 0.22, 3.94], [2.8, 3.31, 2.26], [2.81, 10.22, 7.35], [0.44, 6.65, 9.84], [11.04, 6.14, 4.71], [9.09, 0.81, 2.88], [0.83, 11.3, 5.02], [7.14, 3.25, 4.2], [4.84, 8.64, 5.18]], "O": [[2.01, 1.47, 0.88], [5.51, 10.51, 11.49], [10.97, 7.53, 6.09], [6.65, 8.68, 4.63], [2.06, 8.61, 7.16], [11.37, 0.15, 0.55], [4.6, 9.72, 6.72], [3.43, 10.15, 9.14], [11.38, 6.47, 2.84], [5.62, 2.69, 9.92], [3.42, 1.36, 10.11], [9.01, 11.2, 1.44], [0.93, 9.47, 5.1], [5.79, 4.36, 7.9], [10.74, 9.2, 0.86], [1.54, 4.71, 1.31], [6.81, 4.71, 3.25], [9.29, 6.19, 4.44], [10.65, 5.27, 9.41], [1.49, 5.33, 9.03], [9.48, 10.56, 10.51], [8.56, 8.31, 2.81], [5.47, 0.2, 8.97], [11.06, 6.4, 0.03], [8.13, 11.09, 6.89], [2.78, 11.53, 5.63], [9.19, 2.5, 7.32], [0.05, 3.3, 7.36], [4.26, 7.14, 3.65], [3.39, 4.71, 3.37], [10.3, 2.01, 2.23], [6.04, 5.23, 10.36], [7.51, 1.83, 2.92], [2.14, 7.64, 2.15], [10.99, 11.46, 3.34], [3.7, 4.35, 6.2], [8.38, 10.58, 4.14], [10.34, 2.6, 9.7], [3.58, 3.27, 0.47], [5.06, 8.11, 10.15], [0.1, 1.45, 5.53], [4.19, 6.27, 1.09], [1.43, 2.96, 10.35], [11.21, 4.31, 5.08], [5.54, 0.28, 4.66], [5.89, 3.06, 5.62], [4.32, 2.21, 7.68], [4.52, 8.7, 1.43], [4.32, 11.32, 2.08], [4.32, 7.04, 6.07], [7.06, 9.65, 9.1], [9.22, 1.1, 4.98], [0.96, 10.89, 7.24], [8.79, 3.56, 4.9], [3.84, 9.67, 4.09], [3.77, 2.06, 3.31], [10.47, 10.49, 5.75], [6.59, 10.03, 2.31], [1.76, 0.1, 3.3], [6.93, 7.15, 0.68], [0.18, 8.1, 8.71], [1.8, 7.05, 11.11], [1.63, 6.23, 5.08], [8.33, 0.95, 9.18], [9.99, 9.66, 8.05], [7.94, 3.64, 9.35], [1.12, 2.71, 2.91]], "Pb": [[10.82, 8.96, 3.02], [8.56, 6.12, 2.12]], "Si": [[9.02, 11.18, 5.58], [4.71, 1.6, 9.15], [2.62, 2.27, 11.17], [10.19, 10.62, 0.37], [7.52, 9.34, 3.43], [5.22, 10.16, 1.48], [3.73, 7.46, 2.14], [8.94, 2.42, 8.93], [6.37, 4.0, 9.37], [4.9, 3.49, 6.84]], "Ta": [[11.54, 9.07, 7.01], [0.53, 1.05, 2.1], [10.4, 2.77, 5.89], [5.48, 6.72, 11.36], [5.27, 10.01, 9.73], [0.19, 3.79, 9.12], [8.61, 10.67, 8.8], [3.34, 5.78, 4.97]]}}, "density": {"method": "The volume that VASP's r²SCAN+rVV10 gave after the learned potential's quench.", "known_error": "It was 4% from the measured density (root mean square) in 45 oxide glasses and dense films.", "g_per_cm3": 4.43}, "thermal_conductivity": {"method": "Calculated by the harmonic theory of Allen and Feldman, in r²SCAN+rVV10 without spin, by our plane-wave PAW DFT code. That relaxed the cell's atoms again at its volume, to 0.003 eV/Å, and found its force constants by perturbation theory, at 500 eV and Γ. They were interpolated to 4×4×4 wavevectors, with the long-ranged forces of the Born charges. A mode's diffusivity sums its couplings to the others by the heat flux, and we gave that sum's delta function a Gaussian's standard deviation of 1.2 meV, which is four spacings of the lower half of the modes. The modes have Bose–Einstein statistics, and the structure is frozen at every temperature. Anharmonicity, the long free paths of sound waves, any electrons' heat and a film's interfaces are left out.", "known_error": "It usually reads low, and it failed its check on films. For about 55 bulk oxide glasses at room temperature, it gave a median 0.8 of the measured value, and 0.65 to 1.1 for eight in ten. About a quarter of those were measured as diffusivities, which we multiplied by our own heat capacities. For 19 oxide and nitride films the median was 0.8 too, but that range was 0.5 to 1.6, and it predicted the changes between one laboratory's films no better than assuming none. In–Zn and In–Ga–Zn oxides read 0.45 to 0.75, and no oxide of Hf or Zr could be checked. Other temperatures are nearly unchecked, and the cold values can be much lower still, as Si₃N₄'s was at 100 K.", "at_300_k_w_per_m_k": 0.544, "along_x_y_and_z_at_300_k_w_per_m_k": [0.501, 0.54, 0.59], "by_temperature_w_per_m_k": {"100 K": 0.307, "150 K": 0.397, "200 K": 0.46, "250 K": 0.507, "300 K": 0.544, "400 K": 0.594, "500 K": 0.626, "600 K": 0.647}}, "dielectric_response": {"method": "Perturbation theory in r²SCAN+rVV10 by our DFT code, on a shifted 2×2×2 mesh, with the ions' part from the harmonic modes at Γ. One soft mode can dominate that part in a cell.", "known_error": "These weren't themselves checked against measurements. In 356 oxide cells both constants were a median 2% above those of a method in VASP, whose static constant erred by about 25% against measured oxides. That one was 1.6 to 1.8 times too high for five of nine films with much La or Zr, and only 0.4 to 0.6 of the four highest measured constants, those of Nb₂O₅, SrTa₂O₆, LaLuO₃ and a bismuth borate.", "electronic_dielectric_constant": 3.28, "static_dielectric_constant": 9.38, "mean_born_charges_e": {"Nb": 5.11, "O": -2.08, "Pb": 2.92, "Si": 3.73, "Ta": 5.61}}, "run_times": ["r²SCAN+rVV10 relaxation, perturbation theory with a field and Allen–Feldman sums in our DFT code (97 atoms): 501 s on 16 vCPUs (AMD EPYC)."]}